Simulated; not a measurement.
{"formula": "BaB6", "space_group": "Pm-3m", "property": "the band gap in LAK, TASK, mTASK or HLE17, semilocal stand-ins for a hybrid", "method": {"name": "a meta-GGA made for gaps, starting from the crystal as relaxed in r²SCAN", "program": "VASP 6.6.1", "settings": {"functional": "LAK"}, "run_in": "LAK", "in_general": "Each meta-GGA is self-consistent on the ground state's structure and magnetic order, without spin–orbit coupling. In our tests against measured gaps, mean errors for s–p semiconductors and wide-gap insulators were: TASK +0.1 and −0.5 eV, mTASK +0.4 and +0.5, LAK −0.2 and −2.4, HLE17 −0.3 and −1.7, and r²SCAN −0.6 and −2.5. All were low for oxides with empty d shells, and TASK averaged −0.7 in oxides and fluorides. VASP gives the levels, and our own scripts find the band edges. Any check in GPAW calls Libxc through a wrapper of our own for LAK and HLE17, and makes some of its PAW files afresh."}, "structure": {"cell": {"a": 4.268}, "sites": [["Ba", "1a", 0, 0, 0], ["B", "6f", 0.2058, 0.5, 0.5]], "relaxed_in": "r²SCAN", "starting_structure": "a measured one from the Crystallography Open Database"}, "values": {"band_gap_in_LAK_in_eV": 0.25, "excess_of_the_least_direct_gap_over_the_band_gap_in_LAK_in_eV": 0}, "notes_on_the_results": {"notes": ["Band gap in LAK, by VASP, on the structure that r²SCAN gave: 0.25 eV, direct, at X.", "Band gap in r²SCAN itself, by our DFT code in the ground state: none, or under 0.05 eV, as the valence and conduction bands touch or nearly do. Both edges are at X. The bands cross or nearly do, for instance at X."]}, "run_times": {"this_calculation": ["VASP, LAK ground state and band-edge search (7 atoms, 256 k-points): 50 s on 16 vCPUs (AMD EPYC)."]}}